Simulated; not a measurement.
{"series": "Ions by the loss of X from Sn(NiPr2)X3, in the gas", "what_changes": "the ligand X", "about": "These values are gathered from the members' own records, and the series may have further members that aren't given here. A pair of members is compared in the methods that have both. The methods disagree on it if two put it in opposite orders, each by more than any stated margin, and it's otherwise too close to tell if one is within that margin. Signs are counted likewise. A percentage is null where the mean size is within the margin. Agreement between methods doesn't show that they're right.", "quantities": [{"quantity": "the threshold at 0 K of dissociative attachment, with the electron on what is lost, in eV", "methods_and_checks": ["A threshold is the least energy that an electron has to bring for the parts at rest, with no barrier or resonance calculated, and a negative one means that the step gives out energy. Single points in PySCF, in a triple-zeta basis with diffuse functions (quadruple zeta for CCSD(T)), on ωB97X-D3(BJ) structures, with a shared spin–orbit shift and, unless the value is vertical, zero-point energy. A member may never have been made. Each ion has the lowest form that any start reached. Other isomers weren't searched for, and may lie lower. Thresholds of attachment aren't checked against measurements."], "members": [{"member": "e⁻ + SnH3(NiPr2) → SnH2(NiPr2) + H⁻ (X = H)", "ωB97M-V": 2.25, "PBE0-D3(BJ)": 2.25, "r²SCAN-D4": 2.11, "B2GP-PLYP-D3(BJ)": 2.38}, {"member": "e⁻ + SnMe3(NiPr2) → SnMe2(NiPr2) + CH3⁻ (X = Me)", "ωB97M-V": 2.8, "PBE0-D3(BJ)": 2.78, "r²SCAN-D4": 2.59, "B2GP-PLYP-D3(BJ)": 2.8}, {"member": "e⁻ + SnCl3(NiPr2) → SnCl2(NiPr2) + Cl⁻ (X = Cl)", "ωB97M-V": -0.23, "PBE0-D3(BJ)": -0.3, "r²SCAN-D4": -0.44, "B2GP-PLYP-D3(BJ)": -0.25}], "agreement": {"margin": 0.05, "all methods": {"on_each_member's_sign": {"agree": 3, "disagree": 0}, "on_each_pair's_order": {"agree": 3, "disagree": 0}}, "PBE0-D3(BJ) against ωB97M-V": {"on_each_member's_sign": {"agree": 3, "disagree": 0}, "on_each_pair's_order": {"agree": 3, "disagree": 0}, "mean_difference": -0.03, "mean_absolute_difference_as_percent_of_the_mean_size": 1.7, "mean_absolute_difference_in_changes_between_members_as_percent_of_their_mean_size": 2.3}, "r²SCAN-D4 against ωB97M-V": {"on_each_member's_sign": {"agree": 3, "disagree": 0}, "on_each_pair's_order": {"agree": 3, "disagree": 0}, "mean_difference": -0.187, "mean_absolute_difference_as_percent_of_the_mean_size": 10.6, "mean_absolute_difference_in_changes_between_members_as_percent_of_their_mean_size": 2.3}, "B2GP-PLYP-D3(BJ) against ωB97M-V": {"on_each_member's_sign": {"agree": 3, "disagree": 0}, "on_each_pair's_order": {"agree": 3, "disagree": 0}, "mean_difference": 0.0367, "mean_absolute_difference_as_percent_of_the_mean_size": 2.8, "mean_absolute_difference_in_changes_between_members_as_percent_of_their_mean_size": 5.0}}}, {"quantity": "the threshold at 0 K of dissociative ionisation, in eV", "methods_and_checks": ["A threshold is the least energy that an electron has to bring for the parts at rest, with no barrier or resonance calculated, and a negative one means that the step gives out energy. Single points in PySCF, in a triple-zeta basis with diffuse functions (quadruple zeta for CCSD(T)), on ωB97X-D3(BJ) structures, with a shared spin–orbit shift and, unless the value is vertical, zero-point energy. A member may never have been made. Each ion has the lowest form that any start reached. Other isomers weren't searched for, and may lie lower. The check that follows covers only the members that are marked as within it. On 16 measured thresholds of dissociative ionisation (of halomethanes, three hydrides and three carbonyls), ωB97M-V is off by a mean of 0.25 eV (2.1%), which passes the limit of 3% that was set beforehand, as do its trends."], "members": [{"member": "e⁻ + SnH3(NiPr2) → SnH2(NiPr2)⁺ + H + 2 e⁻ (X = H)", "ωB97M-V": 9.38, "PBE0-D3(BJ)": 9.21, "r²SCAN-D4": 9.24, "B2GP-PLYP-D3(BJ)": 9.17}, {"member": "e⁻ + SnMe3(NiPr2) → SnMe2(NiPr2)⁺ + CH3 + 2 e⁻ (X = Me)", "ωB97M-V": 8.67, "PBE0-D3(BJ)": 8.5, "r²SCAN-D4": 8.35, "B2GP-PLYP-D3(BJ)": 8.48}, {"member": "e⁻ + SnCl3(NiPr2) → SnCl2(NiPr2)⁺ (as loosely held pieces) + Cl + 2 e⁻ (X = Cl)", "note": "SnCl2(NiPr2)⁺ has 1 stretched or broken Sn–N bond (5.15 Å), 1 stretched or broken C–C bond (2.38 Å) and 1 new C–N contact at a bonding distance (1.47 Å). Without the long bonds, its pieces are SnCl2 (Hirshfeld charge +0.12) and C6H14N (Hirshfeld charge +0.88). So this value isn't comparable with an intact ion's.", "ωB97M-V": 8.97, "PBE0-D3(BJ)": 8.93, "r²SCAN-D4": 8.98, "B2GP-PLYP-D3(BJ)": 8.86}], "agreement": {"margin": 0.05, "all methods": {"on_each_member's_sign": {"agree": 3, "disagree": 0}, "on_each_pair's_order": {"agree": 3, "disagree": 0}}, "PBE0-D3(BJ) against ωB97M-V": {"on_each_member's_sign": {"agree": 3, "disagree": 0}, "on_each_pair's_order": {"agree": 3, "disagree": 0}, "mean_difference": -0.127, "mean_absolute_difference_as_percent_of_the_mean_size": 1.4, "mean_absolute_difference_in_changes_between_members_as_percent_of_their_mean_size": 18.3}, "r²SCAN-D4 against ωB97M-V": {"on_each_member's_sign": {"agree": 3, "disagree": 0}, "on_each_pair's_order": {"agree": 3, "disagree": 0}, "mean_difference": -0.15, "mean_absolute_difference_as_percent_of_the_mean_size": 1.7, "mean_absolute_difference_in_changes_between_members_as_percent_of_their_mean_size": 46.5}, "B2GP-PLYP-D3(BJ) against ωB97M-V": {"on_each_member's_sign": {"agree": 3, "disagree": 0}, "on_each_pair's_order": {"agree": 3, "disagree": 0}, "mean_difference": -0.17, "mean_absolute_difference_as_percent_of_the_mean_size": 1.9, "mean_absolute_difference_in_changes_between_members_as_percent_of_their_mean_size": 14.1}}}, {"quantity": "the threshold at 0 K of dissociative attachment, with the electron on what remains, in eV", "methods_and_checks": ["A threshold is the least energy that an electron has to bring for the parts at rest, with no barrier or resonance calculated, and a negative one means that the step gives out energy. Single points in PySCF, in a triple-zeta basis with diffuse functions (quadruple zeta for CCSD(T)), on ωB97X-D3(BJ) structures, with a shared spin–orbit shift and, unless the value is vertical, zero-point energy. A member may never have been made. Each ion has the lowest form that any start reached. Other isomers weren't searched for, and may lie lower. Thresholds of attachment aren't checked against measurements."], "members": [{"member": "e⁻ + SnH3(NiPr2) → SnH2(NiPr2)⁻ + H (X = H)", "ωB97M-V": 1.14, "PBE0-D3(BJ)": 1.08, "r²SCAN-D4": 1.03, "B2GP-PLYP-D3(BJ)": 1.09}, {"member": "e⁻ + SnMe3(NiPr2) → SnMe2(NiPr2)⁻ + CH3 (X = Me)", "ωB97M-V": 1.09, "PBE0-D3(BJ)": 1.07, "r²SCAN-D4": 0.82, "B2GP-PLYP-D3(BJ)": 1.02}, {"member": "e⁻ + SnCl3(NiPr2) → SnCl2(NiPr2)⁻ + Cl (X = Cl)", "ωB97M-V": 0.24, "PBE0-D3(BJ)": 0.29, "r²SCAN-D4": 0.26, "B2GP-PLYP-D3(BJ)": 0.17}], "agreement": {"margin": 0.05, "all methods": {"on_each_member's_sign": {"agree": 3, "disagree": 0}, "on_each_pair's_order": {"agree": 2, "disagree": 0, "too_close_to_tell": 1}}, "PBE0-D3(BJ) against ωB97M-V": {"on_each_member's_sign": {"agree": 3, "disagree": 0}, "on_each_pair's_order": {"agree": 2, "disagree": 0, "too_close_to_tell": 1}, "mean_difference": -0.01, "mean_absolute_difference_as_percent_of_the_mean_size": 5.3, "mean_absolute_difference_in_changes_between_members_as_percent_of_their_mean_size": 12.2}, "r²SCAN-D4 against ωB97M-V": {"on_each_member's_sign": {"agree": 3, "disagree": 0}, "on_each_pair's_order": {"agree": 2, "disagree": 0, "too_close_to_tell": 1}, "mean_difference": -0.12, "mean_absolute_difference_as_percent_of_the_mean_size": 16.2, "mean_absolute_difference_in_changes_between_members_as_percent_of_their_mean_size": 32.2}, "B2GP-PLYP-D3(BJ) against ωB97M-V": {"on_each_member's_sign": {"agree": 3, "disagree": 0}, "on_each_pair's_order": {"agree": 2, "disagree": 0, "too_close_to_tell": 1}, "mean_difference": -0.0633, "mean_absolute_difference_as_percent_of_the_mean_size": 7.7, "mean_absolute_difference_in_changes_between_members_as_percent_of_their_mean_size": 2.2}}}]}